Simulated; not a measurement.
{"formula": "Na2La2Ti3O10", "space_group": "I4/mmm", "property": "Bader charges", "method": {"name": "r²SCAN, with Bader's analysis of the density", "program": "our DFT code", "known_error": "In our tests on over 100 crystals, our DFT code's and VASP's mean charges of an element differed by 0.01 e in the median, and by about 0.3 e at most, in perchlorates, where our DFT code's match a calculation with all the electrons."}, "notes": ["Sites are numbered by element in the order of the structure's list, and are given only where an element's atoms differ by 0.05 e or more.", "A Bader charge is not an oxidation state: in a salt it's usually smaller, and in an alloy it also counts how the atoms share the space.", "Our own script averages the atoms' charges, and gives any maximum of the density on a bond between two like atoms of a non-metal or metalloid to those atoms.", "The remaining notes are on the crystal's structure and ground state.", "The gap in r²SCAN is typically 20 to 30% too narrow, by our tests."], "values": {"mean_charges_e": {"Na": 0.89, "La": 2.18, "Ti": 2.3, "O": -1.3}, "charges_of_unlike_sites_e": {"Ti1": 2.33, "Ti2": 2.28, "O1": -1.32, "O2": -1.34, "O3": -1.23, "O4": -1.32}, "mean_basin_volumes_Å3": {"Na": 9.2, "La": 17.3, "Ti": 6.8, "O": 13.8}}, "structure": {"cell": {"a": 3.843, "c": 28.59}, "sites": [["Na", "4e", 0, 0, 0.2886], ["La", "4e", 0, 0, 0.4246], ["Ti", "2a", 0, 0, 0], ["Ti", "4e", 0, 0, 0.1485], ["O", "4c", 0, 0.5, 0], ["O", "4e", 0, 0, 0.0674], ["O", "4e", 0, 0, 0.2092], ["O", "8g", 0, 0.5, 0.134]], "relaxed_in": "r²SCAN", "starting_structure": "a measured one from the Crystallography Open Database"}, "ground_state": {"method": "r²SCAN", "program": "our DFT code", "energy_above_hull_meV_per_atom": 6, "magnetic_order": "none"}, "run_times": {"this_property": ["Our DFT code, r²SCAN single point with Bader charges (17 atoms, 200 k-points): 20 s on 4 vCPUs (AMD EPYC)."]}}